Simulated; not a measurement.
{"formula": "BaSi2", "space_group": "P-3m1", "property": "optical response and colour of a metal", "method": {"name": "r²SCAN", "program": "dft", "known_error": "In our tests on 21 metals, its reflectance near 633 nm missed the measured one by 4 percentage points in the median, but by 19 to 28 in copper, TiN and AuAl₂, and in an earlier test by 38 in VN."}, "notes": ["The spectrum is that of independent particles, without local fields or spin–orbit coupling. The free electrons' damping isn't calculated, but taken as 0.1 eV. The transitions between bands are smeared by 0.1 eV, and their lifetimes, which would smooth peaks and dips, are left out.", "A reflectance is a flat surface's at normal incidence, and the colour is that of its mirror reflection in daylight. They and ε are means over polarisations. The film is free-standing and has that mean ε, and the sunlight is AM1.5G. The sphere is far smaller than the wavelength, and a value for a range is a mean over photon energy. The dip is the lowest clear local minimum from 390 to 750 nm, and its place is only rough.", "The lowest plasmon is taken as the first energy at which ε₁ rises through zero with an ε₂ under 2, or under 5 if that zero is sharp. The strongest peak of energy loss can lie far higher. Over 8 eV ε₁ often grazes zero, so the plasmon can be many eV wide, and another zero could have counted. Its energy hasn't been tested against measurement.", "The remaining notes are on the crystal's structure and ground state.", "The measured crystal that matches it was made under high pressure, and may be only metastable at normal pressure.", "A real form can lie above another if it is made at high pressure or temperature. DFT can also misrank two forms, as r²SCAN puts rutile above anatase, and hcp Co above bcc."], "caution": "The crystal's structure or ground state is in some doubt; see the notes after the results.", "structure": {"cell": {"a": 4.058, "c": 5.37}, "sites": [["Ba", "1a", 0, 0, 0], ["Si", "2d", "1/3", "2/3", 0.4365]], "relaxed_in": "r²SCAN", "starting_structure": "a measured one from the Crystallography Open Database"}, "values": {"unscreened_plasma_energy_of_free_electrons_eV": 3.45, "least_unscreened_plasma_energy_over_polarisations_eV": 2.92, "polarisation_of_plasmon_and_onset": "across c", "lowest_plasmon_eV": 11.69, "interband_onset_eV": null, "reflectance_percent": {"450 nm": 39, "550 nm": 40, "633 nm": 41, "650 nm": 42}, "permittivity_at_633_nm": {"ε1": 7.9, "ε2": 13}, "dip_in_reflectance": {"wavelength_nm": 430, "reflectance_percent": 38}, "interband_ε2": {"0.5 eV": 10, "0.75 eV": 10, "1 eV": 10, "1.25 eV": 8.4, "1.5 eV": 8.9, "2 eV": 12, "3 eV": 12, "5 eV": 10}, "colour_CIELAB": {"L*": 70, "a*": 0, "b*": 1, "C*": 1}, "sunlight_absorbed_by_an_opaque_piece_percent": 58, "daylight_through_a_10_nm_film_percent": 34, "width_of_hyperbolic_range_eV": 0.0, "absorption_of_a_small_sphere_in_water_um2_per_um3": {"400 to 700 nm": 12, "700 to 1350 nm": 6.4}, "mean_interband_ε2_from_800_to_2500_nm": 9.5}, "ground_state": {"method": "r²SCAN", "program": "dft", "energy_above_hull_meV_per_atom": 31, "magnetic_order": "none"}, "notes_on_the_results": {"notes": ["The free electrons' plasma energy is 3.45 eV (3.7 across c and 2.9 along c). The plasmon is given for light polarised across c, where the crystal conducts best. That polarisation's ε₁ first rises through zero at 0.93 eV, but with an ε₂ of 14 that is too damped to count as a plasmon. The lowest zero that is sharp, or has little loss, is the plasmon at 11.69 eV.", "Up to 8 eV, the mean ε₂ of the transitions between bands has local peaks of 14 at 2.6 eV and 18 at 3.3 eV. For light polarised across c, the ε₂ of the transitions between bands is already over 1 at 0.3 eV, the lowest energy that is looked at, so no onset is given. A clear window, in which it stays under 1 just above the plasmon, is looked for only where the plasmon lies under 5 eV.", "At 633 nm, depending on the polarisation, it reflects 41% across c and 43% along c, a contrast of 2 points.", "Between 0.5 and 5 eV, a small sphere of it in water absorbs with its most prominent peak at 1.08 eV, where its cross-section for each volume is 7.3 μm² per μm³ and ε is 2.5 + 12i for the polarisation that absorbs most. By 5 eV that cross-section has risen further, to 53. The sphere's plasmon needs ε₁ near −3.5 and a small ε₂.", "From 3.70 eV to 4.94 eV, ε₁ is negative for one polarisation and positive for another, and that is the widest of several such stretches. But to count as hyperbolic it has to be larger in size than ε₂ in both, and no such range is 0.05 eV wide. Within that stretch it comes nearest at 4.66 eV, where ε is −6.3 + 9.2i across c and 8.5 + 12i along c.", "The remaining notes are on the crystal's structure and ground state.", "The crystal lies 31 meV per atom above another structure of this formula, one from the Materials Project in space group Pnma."]}, "run_times": {"this_property": ["r²SCAN single point with independent-particle optics (3 atoms, 864 k-points, 27 empty bands): 3.4 min on 4 vCPUs (AMD EPYC)."]}}